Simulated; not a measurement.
{"formula": "TiWP", "space_group": "P-62m", "property": "relaxed structure and formation energy", "method": {"name": "r²SCAN", "program": "our DFT code", "known_error": "On compounds other than oxides and halides in our tests, it missed measured formation enthalpies by 0.06 eV per atom and volumes by 1.6% on average. Its competing phases and elements may have used any of our builds. Put on one zero, their energies agreed within 0.13 meV per atom in nine of ten, but about one magnetic run in fifty ended in another state."}, "notes": ["A learned potential took the relaxation's first steps, and DFT finished it. No distortion of lower symmetry was looked for, except any that an order of spins or orbitals brings, so the crystal may be unstable against one.", "The values with spin–orbit coupling rest on a further run, with no atom moved. All the others leave it out. In our tests on six compounds, our DFT code and VASP differed by 0.01 eV per atom on average in the coupling's effect on the formation energy.", "The hull is built from a list of measured and predicted phases of these elements, in the same method. Most of those were relaxed by a learned potential and then loosely by DFT, which in a few left the potential's cell as it was.", "In our tests the cohesive energies of 22 transition metals missed by 0.4 eV per atom on average, and a compound carries its elements' errors in proportion.", "The states at the Fermi level are averaged over about 0.1 eV.", "A label such as P1 counts that element's sites, in the structure's order.", "The formation energy is relative to ω-Ti (lower in r²SCAN than its usual form), bcc W and black P (measured enthalpies usually start from red P or else from white P, which lies higher).", "Our list of phases has no other structure of this formula, so none was compared."], "values": {"formation_energy_eV_per_atom": -0.821, "energy_above_hull_meV_per_atom": 55, "cohesive_energy_eV_per_atom": 6.17, "band_gap_eV": 0.0, "states_at_fermi_level_per_eV_per_atom": 0.33, "unenhanced_sommerfeld_coefficient_mJ_per_K2_per_mol_of_atoms": 0.77, "density_g_per_cm3": 10.18, "volume_Å3_per_atom": 14.28, "magnetic_order": "none", "formation_energy_with_spin_orbit_eV_per_atom": -0.805, "band_gap_with_spin_orbit_eV": 0.0, "states_at_fermi_level_with_spin_orbit_per_eV_per_atom": 0.32, "dimensions_of_bonding": 3, "is_polar": false, "nearest_neighbours_Å": {"W–P": 2.39, "Ti–P": 2.62}, "neighbours": {"Ti": "5 P (4 at 2.62 and 1 at 2.71 Å), 6 W (2 at 2.81 and 4 at 2.89 Å) and 2 Ti at 3.28 Å", "W": "4 P (2 at 2.39 and 2 at 2.53 Å), 6 Ti (2 at 2.81 and 4 at 2.89 Å) and 4 W (2 at 3.02 and 2 at 3.28 Å)", "P1": "6 W at 2.39 Å and 3 Ti at 2.71 Å", "P2": "3 W at 2.53 Å and 6 Ti at 2.62 Å"}, "lowest_mixture_of_other_formulas": [{"formula": "TiP", "space_group": "P6_3/mmc", "share_of_atoms": 0.667, "formation_energy_eV_per_atom": -1.314, "structure_is_from": "the Materials Project"}, {"formula": "W", "share_of_atoms": 0.333}], "energy_above_that_mixture_meV_per_atom": 55}, "structure": {"cell": {"a": 6.728, "c": 3.279}, "sites": [["Ti", "3f", 0.4027, 0, 0], ["W", "3g", 0.7411, 0, 0.5], ["P", "1a", 0, 0, 0], ["P", "2d", "1/3", "2/3", 0.5]], "relaxed_in": "r²SCAN", "before_relaxation": {"source": "a calculated one from the Alexandria database", "space_group": "P-62m", "cell": {"a": 6.767, "c": 3.283}, "sites": [["Ti", "3f", 0.4029, 0, 0], ["W", "3g", 0.7408, 0, 0.5], ["P", "1a", 0, 0, 0], ["P", "2d", "1/3", "2/3", 0.5]]}}, "notes_on_the_results": {"notes": ["Through its 5 P, Ti shares edges with 6 Ti and 6 W, and corners with 10 Ti (Ti–P–Ti 120 to 134°) and 6 W. Through its 4 P, W shares edges with 6 Ti and 2 W, and corners with 6 Ti and 10 W (W–P–W 87 to 137°).", "The relaxed crystal is itself among the listed phases, one built by analogy with a form of TiCrP.", "No lower state came from starting with parallel spins."]}, "run_times": {"relaxation_and_ground_state": ["The learned potential PET-MAD, first guess at the structure, which DFT may not use (9 atoms): 16 s on 4 vCPUs (AMD EPYC).", "Our DFT code, r²SCAN single point, 5 runs (9 atoms): from 8 s (297 k-points, light settings) to 16 s (960 k-points) on 4 vCPUs (AMD EPYC), summing to 61 s.", "Our DFT code, r²SCAN relaxation (9 atoms, 396 k-points, 6 steps): 19 s on 4 vCPUs (AMD EPYC).", "Our DFT code, r²SCAN single point with band energies (9 atoms, 432 k-points, bands at 162 k-points): 20 s on 4 vCPUs (AMD EPYC).", "Our DFT code, r²SCAN single point with density of states (9 atoms, 225 k-points, 1,800-point k-mesh for the density of states): 15 s on 4 vCPUs (AMD EPYC).", "Our DFT code, r²SCAN+SOC single point with density of states (9 atoms, 225 k-points, 1,800-point k-mesh for the density of states): 21 s on 16 vCPUs (AMD EPYC).", "Together these used 14 vCPU-minutes."]}}